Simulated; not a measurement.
{"formula": "WSi2", "space_group": "P6_222", "property": "point defect", "of": {"defect": "Al on Si's site"}, "method": {"name": "DD-RSH-CAM supercell at one k-point, with the atoms held where r²SCAN left them after a search in PBEsol, and corrected for its size", "program": "VASP 6.6.1, with our DFT code for the band gap and the permittivities, and pydefect 0.10.1 for the correction", "known_error": "Four deep acceptors' levels were 0.4 to 1.2 eV deeper than measured."}, "notes": ["Charges from +1 to −1 were calculated, in a supercell of 72 atoms whose images lie 10.3 Å apart. There, at one mean-value k-point, away from Γ, VASP relaxed six defect structures with PBEsol, and then, with r²SCAN, the best at each charge that the defect held. A relaxation stops, often at its first step in the second functional, once it is predicted to gain under 4 meV more in the first or 8 meV in the second, and that gain is counted. One that runs out of steps may have up to 50 meV left. The size correction (after Kumagai and Oba) uses a static permittivity of 48 to 52 by axis.", "Only the nearest neighbours are listed, so longer bonds may be left out.", "A shallow level's depth isn't the hybrid's own, since the model takes its mass and permittivity from the study in r²SCAN.", "The remaining notes are on the crystal's structure and ground state.", "A real form can lie above another if it is made at high pressure or temperature. DFT can also misrank two forms, as r²SCAN puts rutile above anatase, and hcp Co above bcc.", "In an intermetallic compound, boride, carbide or silicide of a transition metal, the gap in r²SCAN can be too wide as well as too narrow."], "caution": "Some of these results are doubtful; see the notes after them.", "structure": {"cell": {"a": 4.58, "c": 6.609}, "sites": [["W", "3c", 0.5, 0, 0], ["Si", "6i", 0.1636, 0.3272, 0]], "relaxed_in": "r²SCAN", "starting_structure": "a calculated one from the Materials Project"}, "values": {"host_band_gap_eV": 0.26, "stable_charges": [0, -1], "transition_levels": [{"charges": "0/-1", "above_valence_band_eV": 0.0, "below_conduction_band_eV": 0.26, "kind": "shallow acceptor"}]}, "ground_state": {"method": "r²SCAN", "program": "our DFT code", "energy_above_hull_meV_per_atom": 72, "magnetic_order": "none"}, "notes_on_the_results": {"notes": ["VASP then ran DD-RSH-CAM on two of the defect's structures and on the perfect cell, with the atoms held. Those are the states that were stable in r²SCAN or might become so, and the hybrid hasn't tested any other charge. The valence-band top is the perfect cell's highest level, moved by r²SCAN's step from its k-point to the true top, and the gap of 0.3 eV is DD-RSH-CAM's by our DFT code. These values leave out spin–orbit coupling, which narrows the ground state's gap by 0.02 eV. DD-RSH-CAM's share of exact exchange falls from 100% at short range to 4% at long range, which is the inverse of the crystal's electronic permittivity, and is half way between at 0.3 Å. Where a band edge is made of d levels whose shell isn't full, DD-RSH-CAM's gap can be far too wide: by 1 to 3 eV in the monoxides from MnO to NiO (Liu et al., 2020, J. Phys.: Condens. Matter 32, 015502). In our tests it is 0.7 eV too wide in TiO₂, whose shell is empty, and in LiCoO₂, whose cobalt has no moment, it is 6.5 eV where HSE06 gives 4.2.", "As the Fermi level rises through the gap, the defect's charge goes from 0 to −1. (0/−1) is shallow: no deeper state of its hole was found, and a hydrogen-like model with a calculated band mass of 0.47 free-electron masses binds it by under 0.01 eV. No positive state was found to be stable in the gap.", "Counting from the valence-band top, the study from r²SCAN's energies, in HSE06's gap of 0.4 eV, has (0/−1) shallow, under 0.01 eV from the valence-band top by a hydrogen-like model.", "At a charge of −1, it has 5 Si at 2.55 to 2.66 Å and 5 W at 2.62 to 2.70 Å, where Si had 5 Si at 2.56 to 2.67 Å and 5 W at 2.58 to 2.67 Å.", "In DD-RSH-CAM some of the charge is in a band at a charge of 0, so that state is left out.", "These further numbers aren't settled. A state at a charge of 0 isn't counted, since some of the charge is in a band. If it is counted, then by DD-RSH-CAM's own states, at 0 and −1, (0/−1) lies 0.20 eV inside the valence band. The energy of so spread a hole depends on the cell. At its one k-point, the perfect crystal's highest filled level lies 0.35 eV below the valence-band top, and the hole gains up to 0.08 eV by exchange with itself.", "The remaining notes are on the crystal's structure and ground state.", "The crystal lies 72 meV per atom above another structure of this formula, a measured one (COD 1532195) in space group I4/mmm."]}, "run_times": {"this_property": ["Our DFT code, r²SCAN DFPT permittivity and Born charges with their ground state (9 atoms, 245 k-points, 700-point k-mesh for the density and further k-points of its own for the field's response): 15 s on 16 vCPUs (AMD EPYC).", "Our DFT code, RPA@r²SCAN dielectric matrix at one q-point with its ground state (9 atoms, 2×2×2 k-mesh, 1,077 empty bands, 150 eV screening cutoff): 11 s on 16 vCPUs (AMD EPYC).", "Our DFT code, DD-RSH-CAM single point (9 atoms, 144 k-points): 18 s on 16 vCPUs (AMD EPYC).", "Our DFT code, DD-RSH-CAM's screened stand-in single point with band energies, 2 runs (9 atoms, 144 k-points): 33 s (bands at 3 k-points) and 51 s (bands at 5 k-points) on 16 vCPUs (AMD EPYC).", "Our DFT code, r²SCAN single point (9 atoms, 100 k-points): 5 s on 4 vCPUs (AMD EPYC).", "Our DFT code, HSE06 single point with band energies (9 atoms, 144 k-points, bands at 3 k-points): 39 s on 16 vCPUs (AMD EPYC).", "Our DFT code, r²SCAN single point with band energies (9 atoms, 245 k-points, bands at 4 k-points): 7 s on 4 vCPUs (AMD EPYC).", "Our DFT code, r²SCAN DFPT Γ-point phonons, permittivity and Born charges with their ground state (9 atoms, 245 k-points, 700-point k-mesh for the density and further k-points of its own for the field's response): 25 s on 16 vCPUs (AMD EPYC).", "pydefect, finite-size charge corrections, 6 runs: 2 s each on 4 vCPUs (Intel Xeon), summing to 12 s.", "Its runs, timed or not, include those on the perfect crystal, and the semilocal search for the defect's structures."]}}